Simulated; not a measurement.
{"formula": "CaMnBi2", "space_group": "P4/nmm", "property": "dilute substitutional solute", "of": {"solute": "Te"}, "method": {"name": "r²SCAN+rVV10 supercell, relaxed in a fixed cell and corrected for its strain", "program": "dft", "known_error": "In pure non-magnetic metals, plain r²SCAN missed 22 measured heats of solution by 0.13 eV on average and up to 0.5, 32 changes of volume by 0.6 Å³ and up to 3.8, with transition metals' the worst, and 18 bindings with a vacancy by 0.07 eV and up to 0.2, and all three heats at saturation were 0.3 to 0.7 eV too high; no compound was checked; no magnet was checked in this functional."}, "notes": ["One atom of Te took the place of one of Bi or Mn or Ca in an antiferromagnetic supercell of 48 atoms that repeats every 10.0 Å, and the atoms were relaxed in the fixed cell. Each of four unlike sites was calculated.", "An element's sites are numbered in the order in which the structure lists them.", "The values leave out spin–orbit coupling.", "The remaining notes are on the crystal's structure and ground state.", "r²SCAN+rVV10 can give a metal moments that are too large, or that the real one lacks, and can choose the wrong order."], "structure": {"origin_choice": 2, "cell": {"a": 4.472, "c": 11.052}, "sites": [["Ca", "2c", 0.25, 0.25, 0.2696], ["Mn", "2a", 0.75, 0.25, 0], ["Bi", "2b", 0.75, 0.25, 0.5], ["Bi", "2c", 0.25, 0.25, 0.8404]], "relaxed_in": "r²SCAN+rVV10", "starting_structure": "a measured one from the Crystallography Open Database"}, "values": {"replaces": "Bi", "site": ["Bi", "2b", 0.75, 0.25, 0.5], "heat_of_solution_from_its_element_eV": -0.95, "chemical_potential_of_the_replaced_atom_for_that_heat_from_its_element_eV": -0.12, "heat_of_solution_at_saturation_eV": 1.06, "change_of_volume_Å3_per_solute_atom": -0.8}, "ground_state": {"method": "r²SCAN+rVV10", "program": "dft", "energy_above_hull_meV_per_atom": 0, "magnetic_order": "antiferromagnetic"}, "notes_on_the_results": {"notes": ["Its heat of solution on Bi1 is −0.95 eV, counted from trigonal Te (space group P3_121), so dissolving it gives off heat. That is for the growth of the host that favours the solute most, with a chemical potential, counted from the element at 0 K, of −0.12 eV for Bi, in equilibrium with elemental Mn and solid Ca₂₁Mn₄Bi₁₈. The heat would be −0.87 eV on Bi2, 1.12 eV on Mn and 1.17 eV on Ca, in the growth that favours each. So those differences needn't be site preferences. The Te prefers the site of Bi1 to that of Mn by 2.22 eV where the host is grown poorest in Bi, the site of Bi1 to that of Mn by 1.95 eV where it is poorest in Mn, and the site of Bi1 to that of Ca by 2.00 eV where it is poorest in Ca. At saturation the heat on Bi1 is 1.06 eV, with chemical potentials, counted from the elements at 0 K, of −1.88 eV for Te and 0.00 eV for Bi, in equilibrium with solid MnBi from the Materials Project and solid CaTe from the Materials Project. The higher the heat at saturation, the less dissolves.", "With the Te on Bi1, relaxing moves the nearest atoms: 4 Bi by 0.04 Å outwards on average; 4 Ca by 0.05 Å inwards. The Te stays on the site, and as nearest neighbours has 4 Bi at 3.20 Å and 4 Ca at 3.34 Å. By the cell's stress and the host's bulk modulus, each atom of Te would shrink the crystal by 0.8 Å³, or 3% of a mean atom's volume. The Te has next to no moment.", "On Bi2 the Te would change the volume by +1.2 Å³, and has 4 Mn at 2.83 Å and 4 Ca at 3.47 Å. On Mn it would change the volume by +20.5 Å³, ends 1.14 Å off the site, and has 2 Mn at 2.62 to 2.73 Å and 1 Bi at 2.96 Å. On Ca it would change the volume by +17.6 Å³, ends 0.84 Å off the site, and has 4 Bi at 3.04 Å.", "No site between the atoms was calculated. Each cell was relaxed again after the Te had been pushed 0.3 Å off its place, so that no symmetry could hold it. That gained no more than 0.02 eV. A lower form may still have been missed. Zero-point motion and the entropy of vibrations are left out.", "The remaining notes are on the crystal's structure and ground state.", "Spin–orbit coupling takes the ground state's density of states at the Fermi level from 0.23 to 0.31 per eV per atom."]}, "run_times": {"this_property": ["Choice of a supercell: 2 s on 16 vCPUs (Intel Xeon).", "r²SCAN+rVV10 single point, 8 runs (spin-polarised): from 1.9 min (8 atoms, 720 k-points) to 22 min (48 atoms, 120 k-points) on 16 vCPUs (Intel Xeon), summing to 80 min.", "r²SCAN+rVV10 relaxation in a fixed cell, 12 runs (48 atoms, 12 k-points, spin-polarised): from 79 s (5 steps) to 5.7 min (15 steps) on 16 vCPUs, summing to 48 min.", "Together these used 34 vCPU-hours.", "Its runs, timed or not, include those on the perfect crystal, but not any shared ones behind its elements' energies and its competing phases."]}}